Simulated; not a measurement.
{"formula": "Rh2ZnGa", "space_group": "P4/mmm", "property": "Bader charges", "method": {"name": "r²SCAN, with Bader's analysis of the density", "program": "our DFT code", "known_error": "In our tests on over 100 crystals, our DFT code's and VASP's mean charges of an element differed by 0.01 e in the median, and by about 0.3 e at most, in perchlorates, where our DFT code's match a calculation with all the electrons."}, "notes": ["A Bader charge is not an oxidation state: in a salt it's usually smaller, and in an alloy it also counts how the atoms share the space.", "Our own script averages the atoms' charges, and gives any maximum of the density on a bond between two like atoms of a non-metal or metalloid to those atoms.", "Electrons between the atoms, as in an electride, count as an atom's unless the density has a maximum there."], "values": {"mean_charges_e": {"Rh": -0.57, "Zn": 0.51, "Ga": 0.64}, "mean_basin_volumes_Å3": {"Rh": 16.1, "Zn": 10.2, "Ga": 10.9}}, "structure": {"cell": {"a": 4.227, "c": 2.988}, "sites": [["Rh", "2e", 0, 0.5, 0.5], ["Zn", "1a", 0, 0, 0], ["Ga", "1c", 0.5, 0.5, 0]], "relaxed_in": "r²SCAN", "starting_structure": "a calculated one from the Open Quantum Materials Database"}, "ground_state": {"method": "r²SCAN", "program": "our DFT code", "energy_above_hull_meV_per_atom": 12, "magnetic_order": "none"}, "notes_on_the_results": {"notes": ["The remaining notes are on the crystal's structure and ground state.", "The crystal lies 12 meV per atom above another structure of this formula, one from the Materials Project in space group Fm-3m."]}, "run_times": {"this_property": ["Our DFT code, r²SCAN single point with Bader charges (4 atoms, 3,872 k-points): 17 s on 4 vCPUs (AMD EPYC)."]}}